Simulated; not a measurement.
{"formula": "La2Pd2Sb", "space_group": "P4/mbm", "property": "plasma frequency and Fermi velocity", "method": {"name": "r²SCAN", "program": "The DFT code and BoltzTraP2 26.3.1", "known_error": "In our tests on 28 metals, its plasma frequencies missed the measured ones by 13% in the median and were mostly too high, most of all in the magnets Fe and FeSn, at 1.7 and 2.6 times the measured."}, "notes": ["BoltzTraP2 interpolated the bands from 567 irreducible k-points. The sums over the Fermi surface are at 300 K, without spin–orbit coupling. The plasma frequency is Drude's, unscreened. All electrons are taken to have one mean free path λ, which isn't calculated. Correlations that make electrons heavier are left out."], "structure": {"cell": {"a": 7.718, "c": 4.154}, "sites": [["La", "4g", 0.1824, 0.6824, 0], ["Pd", "4h", 0.3752, 0.8752, 0.5], ["Sb", "2b", 0, 0, 0.5]], "relaxed_in": "r²SCAN", "starting_structure": "a calculated one from the Alexandria database"}, "values": {"plasma_frequency_eV": 3.16, "rms_fermi_velocity_1e5_m_per_s": 3.79, "resistivity_times_mean_free_path_1e-16_ohm_m2": 19.9, "lowest_plasma_frequency_eV": 2.63, "highest_plasma_frequency_eV": 3.39, "resistivity_times_mean_free_path_along_best_axis_1e-16_ohm_m2": 16.4, "resistivity_times_mean_free_path_along_worst_axis_1e-16_ohm_m2": 34.4}, "ground_state": {"method": "r²SCAN", "program": "dft", "energy_above_hull_meV_per_atom": 78, "magnetic_order": "none"}, "notes_on_the_results": {"notes": ["The plasma frequency is 3.39 eV in the ab plane and 2.63 along c, with a root mean square of 3.16. On their own k-mesh, these sums have 0.66 states per eV and atom at the Fermi level.", "The resistivity times λ is 16.4 × 10⁻¹⁶ Ω m² in the ab plane and 34.4 along c, with a harmonic mean of 19.9."]}, "run_times": {"this_property": ["r²SCAN single point with band energies (10 atoms, 180 k-points, bands at 42 k-points): 24 s on 4 vCPUs (AMD EPYC).", "r²SCAN single point with band energies, 6 runs (10 atoms, 180 k-points): from 11 s (bands at 96 k-points) to 27 s (bands at 567 k-points) on 16 vCPUs (AMD EPYC), summing to 1.9 min.", "BoltzTraP2, band interpolation and Boltzmann transport, 4 runs (10 atoms): from 3 s (8 bands, 42 irreducible k-points) to 6 s (10 bands, 567 irreducible k-points) on 4 vCPUs (AMD EPYC), summing to 16 s.", "Together these used 34 vCPU-minutes."]}}